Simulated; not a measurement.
{"formula": "BaGa2O4", "space_group": "Cmc2_1", "property": "Seebeck coefficient against doping and temperature", "of": {"carriers": "electrons"}, "method": {"name": "Boltzmann equation at a constant relaxation time, on r²SCAN's bands with spin–orbit coupling", "program": "The DFT code and BoltzTraP2 26.3.1", "known_error": "In our only tests with gaps over 1 eV in r²SCAN, on three oxides and TiCoSb, whose gaps reach 2.2 eV, it fell short of all 14 measured coefficients, typically by a third. Our checks add no k-points between the lines that a note describes, so a value can occasionally be off by several times what they show, above all where many bands cross near an edge, as in a supercell."}, "notes": ["Each mass is that of one parabolic band with as many electrons and the same conductivity or Seebeck coefficient.", "The values without an axis are for grains of all orientations side by side.", "While one sign of carrier conducts, the coefficient depends on how the relaxation time changes with energy, and not on its length. The second set of values has scattering in proportion to the density of states, which in doped crystals missed measurements by more, nearly always falling short, and sometimes had the wrong sign.", "The highest power factor is sought among the dopings of 10¹⁷ to 10²¹ per cm³ that give the coefficient the carriers' own sign, and leave the Fermi level within 0.5 eV of the gap.", "Doping only moves the Fermi level in the static crystal's bands, which is crude at 10²¹ per cm³. Phonon drag and polarons are left out, and whether the crystal can be so doped or so heated isn't calculated.", "The remaining notes are on the crystal's structure and ground state.", "The gap in r²SCAN is typically 20 to 30% too narrow, by our tests."], "caution": "Some of these results are doubtful; see the notes after them.", "structure": {"cell": {"a": 8.51, "b": 18.835, "c": 5.337}, "sites": [["Ba", "4a", 0, 0.1195, 0], ["Ba", "4a", 0, 0.37, 0.4643], ["Ga", "8b", 0.2042, 0.2102, 0.4728], ["Ga", "8b", 0.216, 0.0442, 0.4935], ["O", "4a", 0, 0.0525, 0.4845], ["O", "4a", 0, 0.2205, 0.3655], ["O", "8b", 0.2101, 0.3732, 0.8515], ["O", "8b", 0.2116, 0.2107, 0.818], ["O", "8b", 0.2243, 0.4635, 0.324]], "relaxed_in": "r²SCAN", "starting_structure": "a guess, made by putting other elements into another crystal's structure, and relaxing or resizing it with learned potentials"}, "values": {"net_doping_per_cm3": [1e+18, 1e+19, 1e+20, 1e+21], "seebeck_coefficient_microvolt_per_K": {"300 K": [-368, -181, -53, null], "600 K": [-458, -264, -100, null], "900 K": [-512, -316, -139, null]}, "seebeck_coefficient_with_scattering_by_density_of_states_microvolt_per_K": {"300 K": [-322, -141, -32, null], "600 K": [-410, -218, -65, null], "900 K": [-461, -266, -96, null]}, "seebeck_coefficient_by_axis_microvolt_per_K": {"a": {"300 K": [-368, -181, -53, null], "600 K": [-458, -264, -100, null], "900 K": [-512, -316, -138, null]}, "b": {"300 K": [-368, -181, -53, null], "600 K": [-458, -264, -100, null], "900 K": [-512, -316, -138, null]}, "c": {"300 K": [-368, -181, -53, null], "600 K": [-458, -264, -101, null], "900 K": [-512, -316, -139, null]}}, "conductivity_over_relaxation_time_1e18_per_ohm_m_s": {"300 K": [0.074, 0.73, 6.8, null], "600 K": [0.071, 0.71, 6.7, null], "900 K": [0.069, 0.68, 6.5, null]}, "conductivity_over_relaxation_time_by_axis_1e18_per_ohm_m_s": {"a": {"300 K": [0.068, 0.68, 6.3, null], "600 K": [0.066, 0.65, 6.2, null], "900 K": [0.064, 0.63, 6.0, null]}, "b": {"300 K": [0.075, 0.74, 7.0, null], "600 K": [0.073, 0.72, 6.8, null], "900 K": [0.07, 0.7, 6.7, null]}, "c": {"300 K": [0.077, 0.77, 7.2, null], "600 K": [0.075, 0.74, 7.0, null], "900 K": [0.072, 0.72, 6.9, null]}}, "fermi_level_above_the_conduction_band_bottom_eV": {"300 K": [-0.04, 0.03, 0.2, null], "600 K": [-0.15, -0.02, 0.19, null], "900 K": [-0.27, -0.08, 0.16, null]}, "conductivity_mass_in_electron_masses": {"300 K": [0.38, 0.39, 0.41, null], "600 K": [0.4, 0.4, 0.42, null], "900 K": [0.41, 0.41, 0.43, null]}, "seebeck_mass_in_electron_masses": {"300 K": [0.37, 0.38, 0.39, null], "600 K": [0.38, 0.38, 0.39, null], "900 K": [0.38, 0.39, 0.39, null]}, "highest_power_factor_over_relaxation_time_1e10_W_per_m_K2_s": {"300 K": 2.5, "600 K": 7.0, "900 K": 13}, "doping_at_that_power_factor_per_cm3": {"300 K": 2e+19, "600 K": 6e+19, "900 K": 1e+20}, "seebeck_coefficient_at_that_power_factor_microvolt_per_K": {"300 K": -130, "600 K": -132, "900 K": -136}, "gap_of_these_bands_eV": 3.84}, "ground_state": {"method": "r²SCAN", "program": "dft", "energy_above_hull_meV_per_atom": 0, "magnetic_order": "none"}, "notes_on_the_results": {"notes": ["The bands have a gap of 3.84 eV, against a gap of 3.85 eV without spin–orbit coupling.", "Within 0.3 eV of their bottom, the conduction bands have minima at Γ (one valley).", "The sums count the calculated bands' states within 1.2 eV of the band edges, with BoltzTraP2's limit on the Fermi function's argument (fd._FD_XMAX) set to 60. For the second set, our script finds the mean squared velocity at each energy in bins of 0.005 meV, on up to eight randomly shifted k-meshes.", "BoltzTraP2 interpolated the bands from 362 k-points that symmetry leaves distinct, and misses further points near the edges by about 1 meV. The crystal's lattice planes lie up to 9.4 Å apart, so each k-point near a band edge was put on a line of 16 across the zone, at right angles to those planes. As a check, the sums were repeated with lines of half as many, and with a Fourier series that is smoother from one line to the next, each time with other random shifts. That changes the given tables of Seebeck coefficients and conductivities by 1% or less, with a coefficient's size taken as at least 86 μV/K and at most 500.", "A null Seebeck coefficient at one doping is where the Fermi level would lie over 0.5 eV beyond the gap, which wasn't calculated."]}, "run_times": {"this_property": ["r²SCAN+SOC single point with band energies, 3 runs (28 atoms, 24 k-points): from 48 s (bands at 26 k-points) to 97 s (bands at 61 k-points) on 16 vCPUs (AMD EPYC), summing to 3.2 min.", "r²SCAN+SOC single point with band energies, 2 runs (28 atoms, 24 k-points, bands at 141 k-points): 3.3 to 7.2 min each on 16 vCPUs (Intel Xeon).", "BoltzTraP2, band interpolation and Boltzmann transport, 3 runs (28 atoms, 48 bands): from 53 s to 64 s (both of those: 362 irreducible k-points) on 4 vCPUs (Intel Xeon), summing to 2.9 min.", "BoltzTraP2, band interpolation and search for valleys (28 atoms, 48 bands, 86 irreducible k-points): 4 s on 4 vCPUs (AMD EPYC).", "Together these used 3.9 vCPU-hours."]}}